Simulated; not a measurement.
{"formula": "Bi4V2O11", "space_group": "P2_1/c", "property": "orbital make-up of the electronic states", "method": {"name": "r²SCAN, with Löwdin's projections of the states", "program": "our DFT code", "known_error": "In our tests on 61 crystals, our DFT code and VASP agreed within 0.05 eV on a centre and 1 point on a share nine times in ten, but another choice of orbitals often changes a share by 10 to 60% of itself, and typically moves a centre by 0.1 eV, or by 0.3 for an early metal's d and 0.7 for a metal's p."}, "notes": ["Our DFT code projects the states on free atoms' orbitals, made orthogonal by Löwdin's method, and our own script averages over energy, so counts and shares are approximate.", "A shell's centre is the mean energy of the middle 80% of its filled states, over all its element's atoms, and its marks are the means around their 10% and 90% points. Its count includes its share of the bonds, so a formally empty shell has one too.", "What a shell has below the lowest energy that is counted, as in the 2s bands of N, O and F, is left out, so its count can be short.", "Energies are from the valence-band top, and states are counted down to −12 eV, or −17 for Bi 6s. A shell may have gaps between its marks, so its centre is a mean and needn't be a level. Weight in a distant band can pull a mark far out, and the centre too.", "The shares of the highest filled and the lowest empty state are means over any states that are degenerate with them. Those within 0.3 eV can differ, since a flatter band nearby can outweigh that state.", "The rest of the states lies in shells that aren't named, such as most elements' outer s, or in no orbital, as between the atoms. Most metals' empty p shells aren't projected on, so their neighbours' counts and shares take in part of that weight.", "These states are calculated without spin–orbit coupling, which would split Bi 6p."], "caution": "The crystal's structure or ground state is in some doubt; see the notes after the results.", "values": {"filled_shells": {"Bi 6s": {"electrons_per_atom": 1.8, "centre_eV": -7.84, "lower_mark_eV": -9.6, "upper_mark_eV": -0.6}, "Bi 6p": {"electrons_per_atom": 1.3, "centre_eV": -3.35, "lower_mark_eV": -4.7, "upper_mark_eV": -1.1}, "V 3d": {"electrons_per_atom": 2.9, "centre_eV": -3.52, "lower_mark_eV": -4.8, "upper_mark_eV": -1.7}, "O 2p": {"electrons_per_atom": 4.9, "centre_eV": -2.42, "lower_mark_eV": -4.7, "upper_mark_eV": -0.6}}, "shares_within_0.3_eV_of_the_valence_band_top_percent": {"O 2p": 75, "Bi 6s": 15, "Bi 6p": 5, "V 3d": 2, "the rest": 2}, "shares_within_0.3_eV_of_the_conduction_band_bottom_percent": {"V 3d": 67, "O 2p": 20, "Bi 6p": 9, "Bi 6s": 1, "the rest": 4}, "shares_of_the_highest_filled_state_percent": {"O 2p": 76, "Bi 6s": 16, "Bi 6p": 5, "V 3d": 1, "the rest": 2}, "shares_of_the_lowest_empty_state_percent": {"V 3d": 65, "Bi 6p": 15, "O 2p": 14, "the rest": 5}}, "structure": {"cell": {"a": 8.013, "b": 11.342, "c": 5.7, "beta": 108.52}, "sites": [["Bi", "4e", 0.3385, 0.1267, 0.4811], ["Bi", "4e", 0.3391, 0.6256, 0.3879], ["V", "4e", 0.0184, 0.614, 0.7244], ["O", "2a", 0, 0, 0], ["O", "4e", 0.1136, 0.7256, 0.6288], ["O", "4e", 0.1632, 0.5551, 0.9837], ["O", "4e", 0.1885, 0.1523, 0.7741], ["O", "4e", 0.4946, 0.5059, 0.7468], ["O", "4e", 0.5076, 0.2465, 0.259]], "relaxed_in": "r²SCAN", "starting_structure": "a calculated one from the Alexandria database"}, "ground_state": {"method": "r²SCAN", "program": "our DFT code", "energy_above_hull_meV_per_atom": 6, "magnetic_order": "none"}, "notes_on_the_results": {"notes": ["The remaining notes are on the crystal's structure and ground state.", "Such an estimate is often off by about 10 meV per atom. The estimate rests on a structure that a learned potential relaxed, and DFT didn't.", "Without spin–orbit coupling, a wide gap in r²SCAN of an oxide of Bi is typically within about 10% of the measured edge of absorption."]}, "run_times": {"this_property": ["Our DFT code, r²SCAN single point with density of states (34 atoms, 60 k-points, 400-point k-mesh for the density of states): 98 s on 16 vCPUs (AMD EPYC)."]}}